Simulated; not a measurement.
{"material": "amorphous SiO₂/largely crystalline HfO₂ with an oxide layer of 75% Ac and 25% Lu", "family": "dipole layers between amorphous silica and largely crystalline hafnia", "design": {"dopant": "Ac", "codopant": "Lu", "share": 25}, "added_cations_1e14_per_cm2": {"Ac": 5.44, "Lu": 1.81}, "method": "Learned potentials made this structure. NEP89 quenched the two films, and PET-MAD relaxed them, and then, with every mass set to 25 u, melted the middle of the stack at 5000 K, held it at 3200 K for 4.5 ps, cooled it to 1400 K in 9 ps and then to 100 K, and relaxed it. r²SCAN at 500 eV (PAW, Γ point, dipole correction) then relaxed it for up to 12 steps, towards 0.12 eV/Å. Atoms tagged 0 stayed where the potentials put them, and those tagged 2 moved as one body. The undoped stacks' and crystalline oxides' values were calculated beforehand in the DFT code, with the same PAW files. A threshold shift is the vacuum step of a blank, which is the same stack with a layer of HfO₂, less this stack's.", "check_against_measurements": "This method missed its check: for six elements, differences between mean shifts were 0.32 V off, where 0.25 was allowed and predicting no change gives 0.44. That supports a large change's direction, and not its size. The other quantities are unchecked. No measured shift was compared for Ac. No measured shift was compared for Lu.", "limits": "There is no silicon channel, gate metal or fixed charge, and the layer was put at the interface by hand. The potentials have no explicit long-range electrostatics. PET-MAD's energies favour large dipoles more than r²SCAN's do, so it probably exaggerates differences between layers. The slab's free faces can set its gap. The melt's height is fixed by an assumed volume for each oxide, which the added thickness mostly repeats.", "note": "This is one small glass. Its step scatters from glass to glass by 0.6 to 1.2 V, depending on the layer, so only the mean of many is a prediction. A state's shares are as the DFT code divides it among the atoms, and another division would give other shares.", "zero_of_the_shifts": "The blank only adds HfO₂ to HfO₂, which should shift nothing, yet its vacuum step lies 0.26 ± 0.05 V from that of the stack with no layer, for an unknown cause. So the zero of these shifts is unsure by about that much, and those from the blank were mostly more negative than the measured ones.", "threshold_shift_of_all_cells_V": {"mean": -0.499, "standard_error": 0.071, "cells": 128, "mean_from_the_stack_with_no_layer": -0.234}, "r2SCAN": {"vacuum_step_hafnia_less_silica_eV": -1.409, "slab_gap_eV": 4.263, "highest_filled_state_shares": {"O": 0.92, "Si": 0.0, "Hf": 0.04, "Lu": 0.04, "Ac": 0.0}, "lowest_empty_state_shares": {"O": 0.39, "Si": 0.0, "Hf": 0.6, "Lu": 0.0, "Ac": 0.0}, "threshold_shift_V": -0.008, "largest_force_left_eV_per_angstrom": 0.119, "dopants": {"Ac": {"effective_coordination_number": 6.36, "oxygen_bond_angstrom": 2.576, "share_of_its_oxygens_on_Si": 0.41, "share_of_its_oxygens_on_Hf": 0.72}, "Lu": {"effective_coordination_number": 5.62, "oxygen_bond_angstrom": 2.244, "share_of_its_oxygens_on_Si": 0.23, "share_of_its_oxygens_on_Hf": 0.85}}, "Si_O_Si_bridges": 41, "oxygens_on_one_Si": 14, "O_O_bonds": 0}, "structure_from_the_learned_potentials": {"cell_angstrom": [10.5, 10.5, 30.0], "elements": "O O O O O O Si O O O O O Si Si O O Si O O Si O O Si Si O O O Si O Si Si O O O O O Si O O O Si O O Si Si Si O Si Si Si Si Si O O Si Si O O O O O Si O O Si O O O O O O O Hf O Hf Hf O Hf Hf Hf O Hf O O O O O O O Hf Hf O Hf Hf O O O O Hf O O O Hf O O O O Hf O O O O O Hf O O O Hf Hf Hf O Hf O O O Hf Hf O O O O O O O O O O Hf Hf O O O Hf O O Lu O Ac O O Ac Ac O Ac O O O O Ac O Ac O Lu O", "tags": "11011101000011110100001111110101011001101010001011111001111110011000000121112121222212212121211121221121211211122111211112222122112212222121112211111111111111111111", "positions_angstrom": [[8.838, 1.783, 13.364], [2.872, 2.902, 14.28], [5.738, 10.232, 6.358], [4.086, 9.721, 12.258], [5.079, 1.505, 10.208], [1.999, 9.88, 16.936], [6.43, 6.566, 7.586], [1.786, 5.03, 10.204], [1.25, 0.537, 7.471], [0.655, 1.933, 5.351], [3.642, 8.702, 6.796], [6.142, 5.999, 9.108], [2.62, 7.407, 13.208], [4.985, 6.589, 10.076], [10.028, 1.42, 9.182], [8.57, 5.914, 16.316], [0.728, 7.141, 7.987], [3.736, 3.34, 9.126], [9.621, 7.134, 5.44], [8.644, 1.46, 8.325], [10.139, 5.967, 7.744], [3.02, 0.403, 5.678], [6.637, 1.878, 10.42], [7.096, 8.205, 14.561], [7.084, 4.242, 18.826], [7.522, 2.34, 9.163], [10.445, 6.305, 11.838], [3.179, 4.228, 10.41], [0.461, 9.756, 5.245], [5.094, 8.453, 12.497], [0.999, 1.764, 8.508], [4.333, 5.295, 10.797], [2.16, 6.698, 7.335], [0.869, 7.39, 9.565], [6.82, 2.916, 11.717], [4.944, 6.432, 6.872], [1.363, 0.512, 5.854], [6.476, 1.264, 13.862], [6.409, 8.466, 16.008], [7.773, 0.113, 8.099], [3.785, 1.672, 9.236], [8.379, 9.39, 5.929], [2.396, 7.172, 11.637], [7.14, 9.61, 6.986], [4.124, 10.233, 6.735], [3.674, 7.267, 7.507], [7.35, 0.647, 11.306], [10.28, 2.947, 6.335], [1.163, 6.433, 10.827], [1.796, 8.275, 17.073], [2.949, 10.219, 13.334], [7.395, 1.651, 12.599], [8.911, 4.318, 14.141], [0.056, 8.493, 7.392], [9.87, 8.713, 5.939], [2.098, 2.582, 12.897], [2.02, 8.896, 13.616], [2.075, 0.951, 12.74], [2.934, 3.244, 11.69], [1.485, 4.617, 17.262], [0.589, 3.168, 13.066], [9.252, 5.818, 6.388], [8.962, 2.128, 6.873], [5.517, 7.658, 11.171], [9.801, 2.972, 14.026], [9.746, 4.379, 5.744], [3.961, 7.389, 9.102], [6.796, 8.162, 7.649], [7.65, 5.815, 6.794], [4.055, 0.388, 8.229], [0.745, 3.134, 7.651], [2.176, 1.554, 9.607], [5.259, 6.627, 23.225], [5.473, 3.928, 14.435], [5.859, 2.907, 17.584], [7.062, 4.909, 15.235], [5.258, 2.743, 24.698], [7.0, 8.08, 20.598], [3.508, 4.039, 24.328], [4.764, 2.054, 14.761], [1.759, 2.744, 24.7], [7.01, 9.29, 24.326], [0.009, 0.26, 22.939], [7.008, 2.789, 22.744], [8.795, 1.507, 21.059], [5.261, 7.995, 24.696], [5.258, 10.435, 24.75], [5.279, 6.952, 21.05], [3.507, 2.788, 22.743], [1.639, 5.692, 18.927], [3.509, 9.289, 24.326], [1.774, 7.872, 18.714], [7.006, 4.039, 24.328], [0.116, 2.752, 20.661], [7.264, 9.664, 19.535], [9.05, 4.007, 20.455], [3.509, 0.261, 22.936], [3.71, 0.237, 14.683], [8.757, 6.625, 23.226], [0.012, 8.04, 22.739], [5.918, 1.138, 16.376], [7.002, 1.826, 19.01], [0.009, 9.287, 24.327], [1.584, 4.04, 20.088], [3.51, 5.512, 22.939], [1.994, 9.263, 20.876], [4.918, 1.482, 21.084], [1.758, 6.625, 23.223], [4.443, 3.778, 18.731], [9.939, 9.448, 19.395], [5.739, 5.11, 16.838], [8.759, 7.994, 24.697], [8.758, 10.436, 24.755], [7.251, 3.114, 20.61], [3.626, 6.205, 19.165], [4.449, 9.206, 19.688], [0.01, 2.787, 22.746], [8.68, 0.52, 19.157], [0.185, 8.016, 20.501], [3.355, 0.269, 20.466], [1.858, 1.602, 21.111], [5.26, 1.376, 23.225], [3.51, 8.038, 22.741], [1.758, 5.185, 24.751], [5.258, 5.185, 24.752], [5.555, 5.515, 19.234], [1.759, 1.375, 23.227], [8.76, 2.744, 24.7], [10.111, 2.326, 15.489], [5.598, 4.313, 20.92], [8.755, 5.185, 24.754], [7.007, 5.511, 22.938], [1.702, 6.626, 21.057], [7.012, 8.04, 22.74], [1.758, 7.994, 24.695], [7.011, 0.263, 22.938], [1.76, 10.435, 24.753], [3.38, 7.743, 20.548], [0.008, 4.039, 24.33], [4.234, 7.436, 13.488], [6.856, 7.037, 18.898], [8.78, 7.337, 21.065], [8.761, 1.377, 23.229], [0.006, 5.512, 22.94], [7.57, 3.152, 16.332], [8.007, 1.148, 15.57], [10.294, 2.004, 18.787], [4.659, 9.6, 17.155], [8.701, 0.122, 17.203], [7.121, 6.621, 14.163], [9.297, 4.304, 17.826], [3.482, 5.217, 15.733], [1.958, 6.265, 14.109], [9.99, 6.654, 14.099], [10.257, 6.4, 19.044], [0.474, 7.686, 16.369], [6.359, 8.973, 13.337], [8.627, 8.708, 14.746], [8.719, 8.101, 17.388], [3.289, 1.106, 18.729], [1.708, 1.739, 17.027], [3.209, 7.606, 16.569], [3.671, 3.286, 20.64], [4.024, 2.728, 16.492]]}, "structure_after_r2SCAN": {"cell_angstrom": [10.5, 10.5, 30.0], "elements": "O O O O O O Si O O O O O Si Si O O Si O O Si O O Si Si O O O Si O Si Si O O O O O Si O O O Si O O Si Si Si O Si Si Si Si Si O O Si Si O O O O O Si O O Si O O O O O O O Hf O Hf Hf O Hf Hf Hf O Hf O O O O O O O Hf Hf O Hf Hf O O O O Hf O O O Hf O O O O Hf O O O O O Hf O O O Hf Hf Hf O Hf O O O Hf Hf O O O O O O O O O O Hf Hf O O O Hf O O Lu O Ac O O Ac Ac O Ac O O O O Ac O Ac O Lu O", "tags": "11011101000011110100001111110101011001101010001011111001111110011000000121112121222212212121211121221121211211122111211112222122112212222121112211111111111111111111", "positions_angstrom": [[9.027, 1.645, 13.318], [3.174, 2.81, 14.272], [5.738, 10.232, 6.358], [4.33, 9.655, 12.37], [5.112, 1.451, 10.235], [2.351, 9.689, 17.218], [6.43, 6.566, 7.586], [1.867, 4.999, 10.205], [1.25, 0.537, 7.471], [0.655, 1.933, 5.351], [3.642, 8.702, 6.796], [6.142, 5.999, 9.108], [2.786, 7.29, 13.221], [5.0, 6.594, 10.081], [10.032, 1.407, 9.17], [8.862, 5.699, 16.431], [0.728, 7.141, 7.987], [3.81, 3.317, 9.132], [9.621, 7.134, 5.44], [8.644, 1.46, 8.325], [10.139, 5.967, 7.744], [3.02, 0.403, 5.678], [6.679, 1.793, 10.481], [7.306, 8.024, 14.65], [7.371, 4.006, 18.981], [7.535, 2.306, 9.211], [10.561, 6.247, 11.875], [3.256, 4.2, 10.424], [0.461, 9.756, 5.245], [5.284, 8.343, 12.543], [0.999, 1.764, 8.508], [4.389, 5.288, 10.811], [2.16, 6.698, 7.335], [0.905, 7.35, 9.57], [6.895, 2.774, 11.812], [4.944, 6.432, 6.872], [1.363, 0.512, 5.854], [6.7, 1.053, 13.924], [6.597, 8.259, 16.088], [7.773, 0.113, 8.099], [3.817, 1.657, 9.26], [8.379, 9.39, 5.929], [2.498, 7.137, 11.641], [7.14, 9.61, 6.986], [4.124, 10.233, 6.735], [3.674, 7.267, 7.507], [7.427, 0.535, 11.297], [10.28, 2.947, 6.335], [1.25, 6.402, 10.842], [2.066, 8.087, 17.263], [3.155, 10.115, 13.416], [7.548, 1.494, 12.629], [9.154, 4.129, 14.217], [0.056, 8.493, 7.392], [9.87, 8.713, 5.939], [2.334, 2.48, 12.933], [2.23, 8.788, 13.669], [2.326, 0.849, 12.761], [3.06, 3.183, 11.678], [1.786, 4.393, 17.395], [0.814, 3.02, 13.118], [9.252, 5.818, 6.388], [8.962, 2.128, 6.873], [5.618, 7.644, 11.14], [10.015, 2.772, 14.048], [9.746, 4.379, 5.744], [3.961, 7.389, 9.102], [6.796, 8.162, 7.649], [7.65, 5.815, 6.794], [4.055, 0.388, 8.229], [0.745, 3.134, 7.651], [2.191, 1.568, 9.592], [5.556, 6.386, 23.381], [5.782, 3.727, 14.548], [6.138, 2.72, 17.675], [7.365, 4.704, 15.358], [5.555, 2.502, 24.854], [7.311, 7.827, 20.743], [3.806, 3.798, 24.484], [5.009, 1.889, 14.848], [2.056, 2.503, 24.857], [7.307, 9.049, 24.482], [0.306, 0.019, 23.096], [7.306, 2.548, 22.9], [9.082, 1.249, 21.212], [5.558, 7.754, 24.852], [5.556, 10.194, 24.906], [5.576, 6.724, 21.207], [3.804, 2.547, 22.899], [1.948, 5.433, 19.071], [3.806, 9.049, 24.482], [2.059, 7.624, 18.893], [7.304, 3.798, 24.484], [0.401, 2.494, 20.804], [7.542, 9.414, 19.68], [9.332, 3.747, 20.63], [3.806, 0.02, 23.092], [3.857, 0.134, 14.793], [9.054, 6.384, 23.382], [0.309, 7.799, 22.896], [6.177, 0.966, 16.456], [7.278, 1.601, 19.143], [0.306, 9.046, 24.483], [1.871, 3.767, 20.22], [3.807, 5.271, 23.095], [2.275, 9.012, 21.046], [5.229, 1.195, 21.27], [2.055, 6.384, 23.38], [4.753, 3.562, 18.859], [10.184, 9.193, 19.548], [6.022, 4.882, 16.959], [9.056, 7.753, 24.853], [9.055, 10.195, 24.911], [7.524, 2.865, 20.747], [3.919, 5.969, 19.32], [4.696, 8.982, 19.824], [0.307, 2.546, 22.902], [8.941, 0.298, 19.283], [0.472, 7.757, 20.621], [3.631, 0.019, 20.64], [2.117, 1.339, 21.3], [5.557, 1.135, 23.381], [3.807, 7.798, 22.897], [2.056, 4.944, 24.907], [5.555, 4.944, 24.909], [5.846, 5.276, 19.395], [2.056, 1.134, 23.384], [9.057, 2.504, 24.857], [10.344, 2.054, 15.477], [5.869, 4.053, 21.072], [9.052, 4.944, 24.91], [7.304, 5.27, 23.094], [2.003, 6.375, 21.218], [7.309, 7.799, 22.896], [2.055, 7.753, 24.851], [7.308, 0.022, 23.094], [2.057, 10.194, 24.909], [3.664, 7.498, 20.693], [0.305, 3.798, 24.486], [4.407, 7.284, 13.458], [7.179, 6.778, 19.07], [9.08, 7.073, 21.242], [9.058, 1.136, 23.385], [0.304, 5.271, 23.096], [7.868, 2.942, 16.445], [8.281, 0.908, 15.638], [10.576, 1.758, 18.936], [4.926, 9.421, 17.304], [8.932, -0.068, 17.33], [7.385, 6.435, 14.278], [9.58, 4.08, 17.98], [3.761, 5.064, 15.766], [2.152, 6.141, 14.133], [10.18, 6.524, 14.175], [10.568, 6.142, 19.206], [0.721, 7.597, 16.534], [6.583, 8.748, 13.387], [8.808, 8.61, 14.849], [8.956, 7.912, 17.493], [3.569, 1.057, 19.011], [1.992, 1.576, 17.153], [3.447, 7.392, 16.712], [3.953, 2.96, 20.702], [4.274, 2.562, 16.58]]}, "run_times": ["melt and quench of 2 cells with the learned potential PET-MAD, 64 runs (164 atoms): 3,224 to 7,169 s each on 4 vCPUs (AMD EPYC, Intel Xeon).", "r²SCAN relaxation, 128 runs (164 atoms): 343 to 2,541 s each on 16 vCPUs (AMD EPYC, Intel Xeon).", "HSE06 single point, 4 runs (164 atoms): 760 to 2,092 s each on 16 vCPUs (AMD EPYC, Intel Xeon)."]}